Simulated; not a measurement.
{"fragment": "CH2CCHCO", "formula": "C4H3O", "face": "RuAl(110)", "about": "Part of a network of reactions for the thermal atomic layer deposition of RuAl on itself. The slab was cut from the crystal at rev-vdW-DF2's lattice (a = 2.993 Å), and is 6.3 Å thick, with its lowest 50% of atoms held and Al and Ru outermost. In rev-vdW-DF2 its surface energy is 42% above that of the lowest face that was tried, (100), at chemical potentials midway between those of the film's equilibria with its two neighbouring solids. In rev-vdW-DF2's tests of this slab with Cl, CO and an adatom, a finer k-mesh than the energies' moved an energy of adsorption by up to 0.007 eV (0.4%), a wider cell (where the site was the same) by 0.01 eV (0.6%), and more held layers by 0.05 eV (2.7%), where the percentages are of those energies' mean size. The clean slab has no moment in rev-vdW-DF2, but r²SCAN+rVV10 has a magnetic state that is 1 meV an atom lower, which isn't used.", "method": "Plane-wave PAW DFT. rev-vdW-DF2 made the structures and vibrations, from starts that learned potentials proposed, and r²SCAN+rVV10, optB88-vdW and RPBE are single points on those structures. optB88-vdW is close kin to rev-vdW-DF2, so their agreement shows little, and RPBE has no dispersion, so it binds large fragments too weakly. A star marks what is adsorbed. Each fragment is alone in its cell on a clean face, where a film that grows is crowded and rough. Energies are electronic, with no zero-point energy unless they say so. The slab is Al32Ru32, with its lowest 32 atoms held, in a cell of 1.01 nm² by 22.5 Å, with a dipole correction. Its k-mesh is 2×2 shifted for structures and 3×3 for energies, which are extrapolated from a Gaussian smearing of 0.2 eV. Each energy had a search for lower electronic states. rev-vdW-DF2's also tested for a magnet, and the other methods have spin only where it found one. Free molecules and solids were relaxed in rev-vdW-DF2 too, in cells and meshes of their own, and each method has one cutoff for them and the slab. Atoms count as bonded within 1.22 times the sum of their covalent radii plus 0.1 Å, and hollows of different stacking aren't told apart. Wavenumbers are with the slab held still, so by the reduced mass the stretch of a bond to one of its atoms is too low, by up to about half where that atom is much the lighter.", "search": "The learned potential PET-MAD relaxed 112 starts, which were made by docking it at random sites. It then tried 96 changes to the lowest. Another learned potential relaxed 144 more starts. DFT relaxed 5 of the proposed structures.", "known_errors": ["Against 9 binding energies of H, O and small molecules on Ru, Rh and Ir, derived from measurements, the mean absolute error was 0.33 eV (29% of the mean size) in rev-vdW-DF2, 0.49 (43%) in r²SCAN+rVV10, 0.33 (29%) in optB88-vdW and 0.29 (25%) in RPBE. In rev-vdW-DF2, all of them were too strong. RPBE's error is mostly that of NH₃ and two alkanes, which it binds too weakly or not at all. In rev-vdW-DF2, 7 differences between them of over 0.2 eV (0.61 on average) were 25% off, and 100% had the right sign. So rev-vdW-DF2 missed our pass mark (0.2 eV and 25%, with differences under 50% off and 85% right in sign). Trends between faces are barely tested. No measured case had a halogen, a precursor or a large ligand, or was on Mo or a compound.", "A random 75 early fragments were searched again, about three times as hard and from another seed. In rev-vdW-DF2 that found a state over 0.1 eV lower (3% of a mean formation energy) in 6 of them, by at most 0.8 eV. The larger ones among them had had about 50 to 65 starts on PET-MAD, where later ones have 112."], "first_starts_that_became_something_else_on_PET-MAD": {"CH2CCH* + CO*": 1, "CHCCHCO* + H*": 1}, "formation_energy_eV": {"reaction": "4 CH4(g) + H2O(g) → CH2CCHCO* + 7.5 H2(g)", "rev-vdW-DF2": 4.23, "r²SCAN+rVV10": 4.62, "optB88-vdW": 4.31, "RPBE": 5.96, "range": "1.73 eV, 36% of their mean size (0.39 eV without RPBE)", "signs": "agree"}, "in_rev-vdW-DF2": {"bonded": "C to 1 Al and 1 Ru (×2); H to 1 Ru; C to 1 Ru; C to 1 Al and 2 Ru; O to 1 Al", "bonds_to_the_slab_Å": {"C1–Al(s)": [2.3], "C1–Ru(s)": [2.34], "H2–Ru(s)": [1.83], "C4–Ru(s)": [2.06], "C4–Al(s)": [2.23], "C5–Ru(s)": [2.23], "C7–Ru(s)": [2.03, 2.22], "C7–Al(s)": [2.34], "O8–Al(s)": [1.89]}, "own_bonds_Å": {"C1–H2": 1.19, "C1–H3": 1.1, "C1–C4": 1.39, "C4–C5": 1.42, "C5–H6": 1.09, "C5–C7": 1.43, "C7–O8": 1.34}, "bader_charge_e": -1.65, "bader_charges_e": {"C1": -0.31, "H2": 0.02, "H3": 0.07, "C4": -0.49, "C5": -0.06, "H6": 0.07, "C7": 0.28, "O8": -1.23}, "work_function_eV": {"clean": 4.91, "with_it": 4.61}, "d_band_centre_of_the_bonded_atoms_when_clean_eV": -0.83, "largest_move_of_a_slab_atom_Å": 0.19, "poses_and_their_eV_above_it_on_the_structures_mesh": [["C to 1 Ru (×2); C to 1 Al and 2 Ru; C to 2 Al and 1 Ru; O to 1 Ru", -0.02], ["C to 1 Al and 1 Ru (×2); H to 1 Ru; C to 1 Ru; C to 1 Al and 2 Ru; O to 1 Al", 0.0], ["C to 1 Ru (×3); O to 1 Ru", 0.13], ["C to 1 Ru (×2); C to 2 Ru; C to 2 Al and 1 Ru; O to 1 Al and 1 Ru", 0.21], ["C to 1 Ru (×2); C to 2 Al and 1 Ru; O to 1 Al", 0.22]], "structure_Å": "C1 0.00 0.00 1.85; H2 1.12 0.35 1.66; H3 -0.05 -0.63 2.75; C4 -1.03 0.91 1.62; C5 -2.26 1.25 2.24; H6 -2.34 1.87 3.15; C7 -3.42 0.88 1.50; O8 -4.65 1.32 1.79; Al(s) -1.16 -0.57 -0.06; Ru(s) 1.40 -0.48 0.04; Ru(s) -2.02 1.92 0.13; Al(s) -4.82 2.08 0.07; Ru(s) -3.77 -0.47 0.03"}, "run_times": ["a search for a fragment's poses with the learned potential PET-MAD (72 atoms): 493 s on 16 vCPUs (Intel Xeon).", "relaxations with a learned potential, and not DFT (72 atoms): 21 s on one shared H100.", "rev-vdW-DF2 relaxation of a slab, 6 runs (64 to 72 atoms): 22 to 333 s each on 16 vCPUs (AMD EPYC, Intel Xeon).", "rev-vdW-DF2 single point on a slab, with a search for lower electronic states, 4 runs (64 to 72 atoms): 40 to 566 s each on 16 vCPUs (AMD EPYC, Intel Xeon).", "r²SCAN+rVV10 single point on a slab, with a search for lower electronic states, 2 runs (64 to 72 atoms): 60 to 102 s each on 16 vCPUs (AMD EPYC).", "optB88-vdW single point on a slab, with a search for lower electronic states, 2 runs (64 to 72 atoms): 30 to 61 s each on 16 vCPUs (AMD EPYC, Intel Xeon).", "RPBE single point on a slab, with a search for lower electronic states, 2 runs (64 to 72 atoms): 22 to 35 s each on 16 vCPUs (AMD EPYC, Intel Xeon).", "rev-vdW-DF2 force constants of an adsorbate by finite differences in the DFT code, 2 runs (72 atoms): 365 to 371 s each on 16 vCPUs (AMD EPYC, Intel Xeon)."]}